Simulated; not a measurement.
{"formula": "Y2TeS2", "space_group": "P-3m1", "property": "orbital make-up of the electronic states", "method": {"name": "r²SCAN+rVV10, with Löwdin's projections of the states", "program": "our DFT code", "known_error": "In our tests on 61 crystals, our DFT code and VASP agreed within 0.05 eV on a centre and 1 point on a share nine times in ten, but another choice of orbitals often changes a share by 10 to 60% of itself, and typically moves a centre by 0.1 eV, or by 0.3 for an early metal's d and 0.7 for a metal's p."}, "notes": ["Our DFT code projects the states on free atoms' orbitals, made orthogonal by Löwdin's method, and our own script averages over energy, so counts and shares are approximate.", "A shell's centre is the mean energy of the middle 80% of its filled states, over all its element's atoms, and its marks are the means around their 10% and 90% points. Its count includes its share of the bonds, so a formally empty shell has one too.", "Energies are from the valence-band top, and states are counted down to −17 eV. A shell may have gaps between its marks, so its centre is a mean and needn't be a level. Weight in a distant band can pull a mark far out, and the centre too.", "The shares of the highest filled and the lowest empty state are means over any states that are degenerate with them. Those within 0.3 eV can differ, since a flatter band nearby can outweigh that state.", "The rest of the states lies in shells that aren't named, such as most elements' outer s, or in no orbital, as between the atoms. Most metals' empty p shells aren't projected on, so their neighbours' counts and shares take in part of that weight.", "The d shell of Y is wide enough to take in part of the neighbours' states, so its weight in the filled states can be too high.", "These states are calculated without spin–orbit coupling, which would split Te 5p.", "The remaining notes are on the crystal's structure and ground state.", "The gap in r²SCAN+rVV10 is typically 20 to 30% too narrow, by our tests."], "values": {"filled_shells": {"Y 4d": {"electrons_per_atom": 1.8, "centre_eV": null, "lower_mark_eV": null, "upper_mark_eV": -1.1}, "Te 5s": {"electrons_per_atom": 1.7, "centre_eV": -10.34, "lower_mark_eV": -10.5, "upper_mark_eV": -9.9}, "Te 5p": {"electrons_per_atom": 4.7, "centre_eV": -1.82, "lower_mark_eV": -3.5, "upper_mark_eV": -0.7}, "S 3p": {"electrons_per_atom": 4.7, "centre_eV": -2.71, "lower_mark_eV": -4.0, "upper_mark_eV": -1.1}}, "shares_within_0.3_eV_of_the_valence_band_top_percent": {"S 3p": 49, "Te 5p": 44, "Y 4d": 5, "the rest": 2}, "shares_within_0.3_eV_of_the_conduction_band_bottom_percent": {"Y 4d": 85, "S 3p": 4, "Te 5s": 1, "Te 5p": 1, "the rest": 9}, "shares_of_the_highest_filled_state_percent": {"S 3p": 59, "Te 5p": 37, "Y 4d": 2, "the rest": 2}, "shares_of_the_lowest_empty_state_percent": {"Y 4d": 90, "Te 5s": 3, "S 3p": 2, "the rest": 5}}, "structure": {"cell": {"a": 4.461, "c": 7.632}, "sites": [["Y", "2d", "1/3", "2/3", 0.2679], ["Te", "1a", 0, 0, 0], ["S", "2d", "1/3", "2/3", 0.6344]], "relaxed_in": "r²SCAN+rVV10", "starting_structure": "a calculated one from the Open Quantum Materials Database"}, "ground_state": {"method": "r²SCAN+rVV10", "program": "our DFT code", "energy_above_hull_meV_per_atom": 17, "magnetic_order": "none"}, "notes_on_the_results": {"notes": ["Part of Y 4d lies far down, among the s bands, which pull its lower mark down to −11.1 eV, and can pull its centre too, which comes out at −3.44 eV, so neither is given as a value."]}, "run_times": {"this_property": ["Our DFT code, r²SCAN+rVV10 single point with density of states (5 atoms, 196 k-points, 1,568-point k-mesh for the density of states): 7 s on 16 vCPUs (AMD EPYC)."]}}